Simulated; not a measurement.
{"formula": "(H3S)(BF4)", "space_group": "P-1", "property": "refractive index and optical absorption", "method": {"name": "r²SCAN+rVV10 by independent particles, moved to HSE06's gap, without excitons, local fields, phonons or spin–orbit coupling", "program": "dft", "known_error": "In our tests on three crystals of molecules or rare-gas atoms the refractive index was 6 to 9% too high, partly because their relaxed cells are denser than the measured ones."}, "notes": ["The onsets rest on HSE06's gap, which is too narrow in such crystals, and leave out excitons, which lower a real edge and so take back much of that error, or reverse it. In our two tests, that gap lay 0.3 and 0.4 eV above the measured edge of absorption.", "Coordinates of k are in the reciprocal axes of the conventional cell.", "The remaining notes are on the crystal's structure and ground state.", "In a crystal of molecules, the gap in r²SCAN+rVV10 was typically 35 to 45% narrower than by G₀W₀ in our tests."], "values": {"refractive_index_at_long_wavelengths": 1.48, "electronic_permittivity": 2.18, "refractive_index_at_589_nm": 1.49, "refractive_index_at_589_nm_by_polarisation": {"at 14° from a": 1.46, "at 7° from b": 1.48, "nearly perpendicular to the ab plane": 1.51}, "birefringence_at_long_wavelengths": 0.043, "birefringence_at_589_nm": 0.045, "abbe_number": 77, "onset_of_direct_absorption_at_1_per_μm_eV": 9.01, "onset_above_band_gap_eV": 0.07, "onset_of_direct_absorption_at_10_per_μm_eV": 9.26, "direct_absorption_at_589_nm_per_μm": 0, "efficiency_of_an_ideal_solar_cell_0.5_μm_thick_by_direct_absorption_percent": 0.0}, "structure": {"cell": {"a": 4.279, "b": 6.767, "c": 6.771, "alpha": 81.46, "beta": 83.48, "gamma": 84.69}, "sites": [["B", "2i", 0.0315, 0.2596, 0.2861], ["H", "2i", 0.15, 0.2079, 0.9074], ["H", "2i", 0.33, 0.1695, 0.623], ["H", "2i", 0.378, 0.4247, 0.7304], ["S", "2i", 0.429, 0.2247, 0.7909], ["F", "2i", 0.1078, 0.843, 0.8435], ["F", "2i", 0.1992, 0.4117, 0.1728], ["F", "2i", 0.2032, 0.657, 0.5812], ["F", "2i", 0.2354, 0.1226, 0.3967]], "relaxed_in": "r²SCAN+rVV10", "starting_structure": "a guess, made by putting other elements into another crystal's structure, and relaxing or resizing it with learned potentials"}, "ground_state": {"method": "r²SCAN+rVV10", "program": "dft", "energy_above_hull_meV_per_atom": 0, "magnetic_order": "none"}, "notes_on_the_results": {"notes": ["Every transition is moved up by 1.35 eV, which makes the least direct gap 9.01 eV, as in HSE06. The band gap in HSE06 is 8.93 eV, and without phonons nothing is absorbed between the two.", "The transition across r²SCAN+rVV10's least direct gap, at a point near k = (0, 0.08, −0.35), is allowed: its Kane energy 2|p|²/m is 1.24 eV, as a mean over polarisations.", "Some polarisation reaches 1 per μm at 9.01 eV, and at 9.20 eV all of them do, a spread of 0.20 eV. The first polarisation lies at 48° from b and the last at 37° from a, 87° apart.", "Up to 16 eV, the mean ε₂, smoothed by 0.1 eV, has peaks of 2.7 at 10.2 eV and 2.7 at 13.3 eV.", "The remaining notes are on the crystal's structure and ground state.", "The crystal's relaxation began in space group P1 with 18 atoms in the primitive cell, and ended within 0.03 Å of the higher symmetry of space group P-1."]}, "run_times": {"this_property": ["HSE06 single point with band energies (18 atoms, 40 k-points, bands at 8 k-points): 39 s on 16 vCPUs (Intel Xeon).", "r²SCAN+rVV10 single point with independent-particle optics (18 atoms, 80 k-points, 20-point k-mesh for the optics, 95 bands, k·p interpolation between the k-points): 19 s on 16 vCPUs (Intel Xeon).", "r²SCAN+rVV10 single point with independent-particle optics (18 atoms, 80 k-points, 1 k-point for the optics, 38 empty bands): 18 s on 16 vCPUs (Intel Xeon).", "Together these used 20 vCPU-minutes."]}}